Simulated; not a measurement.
{"formula": "SrNiO3", "space_group": "P6_3mc", "property": "surface energy and band edges", "of": {"face": "(1 1 -2 0)", "termination": "O, with SrNiO at 1.24 Å beneath it as cut"}, "method": {"name": "r²SCAN+U (U = 2.4 eV on Ni) on a slab, with HSE06 for the band edges that are marked so", "program": "dft", "known_error": "In our tests on ten faces, ionisation energies were on average 0.4 eV off in HSE06 and 0.8 in r²SCAN, and up to 1.1 and 1.7 too low (MgO), and seven faces' affinities 0.3 and 0.4 eV off on average, and up to 0.9 and 1.2; the surface energy is untested. No slab in those tests had a U."}, "notes": ["The band edges are the crystal's own, and leave out the face's states in the gap.", "With a U, the d or f electrons at a face may have several states, and no other was sought.", "The slab is bare and stoichiometric. A learned potential (PET-OMat) chose its cut and starting positions, from which r²SCAN+U relaxed it, with its middle held. A reconstruction may have been missed.", "The remaining notes are on the crystal's structure and ground state.", "In a compound of low-spin Fe, Co or Ni without moments, the gap in r²SCAN+U can be too wide as well as too narrow."], "caution": "Some of these results are doubtful; see the notes after them.", "structure": {"cell": {"a": 5.386, "c": 4.765}, "sites": [["Sr", "2b", "1/3", "2/3", 0], ["Ni", "2a", 0, 0, 0.1888], ["O", "6c", 0.1532, 0.8468, 0.4371]], "relaxed_in": "r²SCAN+U (U = 2.4 eV on Ni)", "starting_structure": "a calculated one from the Alexandria database", "slab": {"atoms": 60, "thickness_A": 16.2, "surface_cell": {"a": 4.77, "b": 9.33, "gamma": 90.0}}}, "values": {"surface_energy_J_per_m2": 1.02, "ionisation_energy_eV": 6.43, "electron_affinity_eV": 4.65, "ionisation_energy_hse06_eV": 7.34, "electron_affinity_hse06_eV": 4.28, "gap_at_face_eV": 1.23, "filled_surface_states_above_valence_top_eV": 0.55, "tensile_surface_stress_averaged_over_directions_N_per_m": -1.1, "outer_atoms_move_out_from_slab_middle_A": {"O": -0.14}}, "ground_state": {"method": "r²SCAN+U", "program": "dft", "energy_above_hull_meV_per_atom": 16, "magnetic_order": "none"}, "notes_on_the_results": {"notes": ["The band edges in HSE06 rest on its gap for the crystal, of 3.05 eV. If this gap lies between the filled and the empty d levels of Ni, HSE06 may overstate it, since in pyrite it sets such levels over 1 eV farther apart than GW does (Zhang and Jiang, 2021, Front. Chem. 9, 747972).", "The surface stress isn't converged with thickness: a thinner slab gives -1.4 N/m.", "The cut breaks 27.0 Sr–O (2.68 to 2.71 Å) bonds per nm², besides 9.0 Sr–O (3.17 Å) contacts, for the two new faces together.", "The remaining notes are on the crystal's structure and ground state.", "The crystal lies 16 meV per atom above another structure of this formula, one from our own calculations in space group Pnma."]}, "run_times": {"this_property": ["The learned potential PET-OMat, first guess at the structure, which DFT may not use (10 atoms): 10 s on 4 vCPUs (AMD EPYC).", "The learned potential PET-OMat, screening and relaxations of candidate slabs, 4 runs (at most 128 atoms): from 1.9 min (1 face) to 7.2 min (12 faces) on 16 vCPUs (AMD EPYC), summing to 14 min.", "r²SCAN+U relaxation in a fixed cell, 9 runs (cell with vacuum): from 14 s (30 atoms, 12 k-points, 4 steps) to 4.4 min (60 atoms, 24 k-points, 15 steps) on 16 vCPUs (AMD EPYC), summing to 14 min.", "r²SCAN+U single point, 9 runs: from 8 s (10 atoms, 135 k-points) to 1.9 min (10 atoms, 1,776 k-points) on 4 vCPUs (AMD EPYC), summing to 4.9 min.", "r²SCAN+U single point, 11 runs: from 16 s (50 atoms, 20 k-points, cell with vacuum) to 3.6 min (90 atoms, 48 k-points, cell with vacuum) on 16 vCPUs (AMD EPYC), summing to 14 min.", "r²SCAN+U single point with band energies, 3 runs (cell with vacuum): from 61 s (50 atoms, 20 k-points, bands at 28 k-points) to 2.5 min (90 atoms, 12 k-points, bands at 18 k-points) on 16 vCPUs (AMD EPYC), summing to 4.9 min.", "r²SCAN+U single point with band energies, 2 runs (10 atoms, bands at 1 k-point): 7 s (5×5×5 k-mesh) and 7 s (80 k-points) on 4 vCPUs (AMD EPYC).", "HSE06 single point with band energies (10 atoms, 5×5×5 k-mesh, bands at 2 k-points): 24 s on 16 vCPUs (AMD EPYC).", "HSE06 single point, 3 runs (cell with vacuum): from 50 s (40 atoms, 6 k-points) to 8.3 min (60 atoms, 10 k-points) on 16 vCPUs (AMD EPYC), summing to 14 min.", "Together these used 17 vCPU-hours.", "These runs were for 5 cuts of its faces together."]}}